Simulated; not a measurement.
{"formula": "NdSm4N5", "space_group": "I4", "property": "relaxed structure and formation energy", "method": {"name": "r²SCAN", "program": "our DFT code", "known_error": "On compounds of trivalent lanthanides with 4f in the core in our tests, it missed measured volumes by 1.5% and five formation enthalpies by 0.1 eV per atom on average. Its competing phases and elements may have used any of our builds. Put on one zero, their energies agreed within 0.13 meV per atom in nine of ten, but about one magnetic run in fifty ended in another state."}, "notes": ["A learned potential took the relaxation's first steps, and DFT finished it. No distortion of lower symmetry was looked for, except any that an order of spins or orbitals brings, so the crystal may be unstable against one.", "The hull is built from a list of measured and predicted phases of these elements, in the same method. Most of those were relaxed by a learned potential and then loosely by DFT, which in a few left the potential's cell as it was.", "A label such as N1 counts that element's sites, in the structure's order.", "The crystal's structure is within 0.1 Å of space group I4/m.", "Nd and Sm are calculated as trivalent, with their 4f electrons held in the core, so those moments and levels are left out. Their PAW files are pslibrary's, regenerated with an added f projector that was set by agreement with VASP."], "values": {"formation_energy_eV_per_atom": -1.706, "energy_above_hull_meV_per_atom": 2, "band_gap_eV": null, "gap_is_direct": null, "least_direct_gap_eV": null, "density_g_per_cm3": 8.29, "volume_Å3_per_atom": 16.33, "magnetic_order_without_4f_moments": "none", "dimensions_of_bonding": 3, "is_polar": false, "nearest_neighbours_Å": {"Sm–N": 2.49, "Nd–N": 2.51}, "neighbours": {"Nd": "6 N (1 at 2.51, 4 at 2.56 and 1 at 2.58 Å) and 12 Sm at 3.59 Å [NdN₆ octahedron]", "Sm": "6 N at 2.49 to 2.59 Å, 9 Sm at 3.57 to 3.60 Å and 3 Nd at 3.59 Å [SmN₆ octahedron]", "N1": "2 Nd at 2.51 and 2.58 Å and 4 Sm at 2.54 Å", "N2": "5 Sm at 2.49 to 2.59 Å and 1 Nd at 2.56 Å"}, "lowest_mixture_of_other_formulas": [{"formula": "SmN", "space_group": "Fm-3m", "share_of_atoms": 0.8, "formation_energy_eV_per_atom": -1.738, "structure_is_from": "the Materials Project"}, {"formula": "NdN", "space_group": "Fm-3m", "share_of_atoms": 0.2, "formation_energy_eV_per_atom": -1.59, "structure_is_from": "the Materials Project"}], "energy_above_that_mixture_meV_per_atom": 2}, "structure": {"cell": {"a": 8.018, "c": 5.081}, "sites": [["Nd", "2a", 0, 0, 0], ["Sm", "8c", 0.0997, 0.3006, 0.4995], ["N", "2a", 0, 0, 0.5069], ["N", "8c", 0.101, 0.3029, 0.0094]], "relaxed_in": "r²SCAN", "before_relaxation": {"source": "a calculated one from the Alexandria database", "space_group": "I4", "cell": {"a": 8.042, "c": 5.107}, "sites": [["Nd", "2a", 0, 0, 0], ["Sm", "8c", 0.0997, 0.3006, 0.4994], ["N", "2a", 0, 0, 0.5102], ["N", "8c", 0.1008, 0.3025, 0.0133]]}}, "notes_on_the_results": {"notes": ["Through its 6 N, Nd shares edges with 12 Sm, and corners with 2 Nd (Nd–N–Nd 180°) and 4 Sm. Through its 6 N, Sm shares edges with 3 Nd and 9 Sm, and corners with 1 Nd and 5 Sm (Sm–N–Sm 177 to 179°).", "The formation energy is relative to double hcp Nd, rhombohedral Sm (with weak antiferromagnetic 5d moments in r²SCAN; another order or stacking of that metal may lie slightly lower) and N₂ molecules.", "No other structure of this formula was found to lie lower.", "Formation energies here have false steps from one lanthanide to the next. The energy above the hull mostly cancels these steps. These calculations overstate the lanthanides' contraction. In our r²SCAN tests against measured cells, insulators' volumes were typically 2% too large with Pr or Nd and 1 to 2% too small with Dy to Tm, against 0.5% too large with Y, La or Lu. Sm's empty 4f level may really lie below the conduction band, and narrow the gap.", "No moments survive from a start with parallel spins."]}, "run_times": {"relaxation_and_ground_state": ["The learned potential PET-OMat, first guess at the structure, which DFT may not use (10 atoms): 10 s on 4 vCPUs (Intel Xeon).", "Our DFT code, r²SCAN single point, 4 runs (10 atoms): from 11 s (81 k-points, light settings) to 18 s (256 k-points) on 4 vCPUs (Intel Xeon), summing to 62 s.", "Our DFT code, r²SCAN relaxation (10 atoms, 108 k-points, 7 steps): 21 s on 4 vCPUs (Intel Xeon).", "Our DFT code, r²SCAN relaxation (10 atoms, 256 k-points, 2 steps): 7 s on 16 vCPUs (Intel Xeon).", "Our DFT code, r²SCAN single point with band energies, 2 runs (10 atoms, 160 k-points): 21 s (bands at 22 k-points) and 36 s (bands at 112 k-points) on 4 vCPUs (Intel Xeon).", "Together these used 12 vCPU-minutes."]}}